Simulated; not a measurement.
{"formula": "Ni2ZrSi", "space_group": "Cmcm", "property": "plasma frequency and Fermi velocity", "method": {"name": "r²SCAN", "program": "The DFT code and BoltzTraP2 26.3.1", "known_error": "In our tests on 28 metals, its plasma frequencies missed the measured ones by 13% in the median and were mostly too high, most of all in the magnets Fe and FeSn, at 1.7 and 2.6 times the measured."}, "notes": ["BoltzTraP2 interpolated the bands from 2019 irreducible k-points. The sums over the Fermi surface are at 300 K, without spin–orbit coupling. The plasma frequency is Drude's, unscreened. All electrons are taken to have one mean free path λ, which isn't calculated. Correlations that make electrons heavier are left out."], "values": {"plasma_frequency_eV": 3.54, "rms_fermi_velocity_1e5_m_per_s": 3.25, "resistivity_times_mean_free_path_1e-16_ohm_m2": 13.8, "lowest_plasma_frequency_eV": 2.69, "highest_plasma_frequency_eV": 3.92, "resistivity_times_mean_free_path_along_best_axis_1e-16_ohm_m2": 11.4, "resistivity_times_mean_free_path_along_worst_axis_1e-16_ohm_m2": 20.4}, "structure": {"cell": {"a": 3.683, "b": 9.332, "c": 6.352}, "sites": [["Ni", "8f", 0, 0.1415, 0.0529], ["Zr", "4c", 0, 0.4337, 0.25], ["Si", "4c", 0, 0.7184, 0.25]], "relaxed_in": "r²SCAN", "starting_structure": "a calculated one from the Alexandria database"}, "ground_state": {"method": "r²SCAN", "program": "dft", "energy_above_hull_meV_per_atom": 67, "magnetic_order": "none"}, "notes_on_the_results": {"notes": ["The plasma frequency is 3.92 eV along a, 3.86 along c and 2.69 along b, with a root mean square of 3.54. On their own k-mesh, these sums have 0.62 states per eV and atom at the Fermi level.", "The resistivity times λ is 11.4 × 10⁻¹⁶ Ω m² along c, 12.3 along a and 20.4 along b, with a harmonic mean of 13.8."]}, "run_times": {"this_property": ["r²SCAN single point with band energies (8 atoms, 480 k-points, bands at 144 k-points): 19 s on 4 vCPUs (Intel Xeon).", "r²SCAN single point with band energies, 7 runs (8 atoms, 480 k-points): from 8 s (bands at 320 k-points) to 20 s (bands at 855 k-points) on 16 vCPUs (Intel Xeon), summing to 1.7 min.", "BoltzTraP2, band interpolation and Boltzmann transport, 4 runs (8 atoms, 6 bands): from 6 s (144 irreducible k-points) to 32 s (2,019 irreducible k-points) on 4 vCPUs (AMD EPYC), summing to 55 s.", "Together these used 33 vCPU-minutes."]}}